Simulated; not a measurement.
{"formula": "La8As3P4", "space_group": "C2/m", "property": "electric field gradients and quadrupole couplings", "method": {"name": "r²SCAN+rVV10", "program": "dft", "known_error": "In our tests on 74 crystals, none a known magnet or with a U, 83 quadrupole couplings lay typically 10% from the measured ones, but small ones can be far off, and in four salts with nearly degenerate d orbitals Fe's Mössbauer splittings were mostly 1.6 to 3 times too large."}, "notes": ["The gradients are for atoms at rest. Vzz is the tensor's principal value of largest size. A coupling is the size of eQVzz/h, for the isotope's tabulated quadrupole moment Q (Stone, IAEA, INDC(NDS)-0833, 2021). A site's number counts its element's sites in the structure's order.", "The gradients are those of the magnetic state, whose order, uneven filling of the orbitals or slight distortion can give a site a gradient or an asymmetry that the structure's symmetry forbids. Where it makes a site's atoms differ, the largest is given. An NQR line leaves out the hyperfine field of that order, which would split it."], "caution": "The crystal's structure or ground state is in some doubt; see the notes after the results.", "values": {"sites": {"La1": {"Vzz_1e21_V_per_m2": 0.29, "asymmetry": 0.78, "isotope": "139La", "quadrupole_coupling_size_MHz": 1.45, "highest_NQR_line_MHz": 0.291}, "La2": {"Vzz_1e21_V_per_m2": 14.5, "asymmetry": 0.02, "isotope": "139La", "quadrupole_coupling_size_MHz": 72.4, "highest_NQR_line_MHz": 15.5}, "La3": {"Vzz_1e21_V_per_m2": 14.5, "asymmetry": 0.01, "isotope": "139La", "quadrupole_coupling_size_MHz": 72.4, "highest_NQR_line_MHz": 15.5}, "La4": {"Vzz_1e21_V_per_m2": 14.5, "asymmetry": 0.01, "isotope": "139La", "quadrupole_coupling_size_MHz": 72.3, "highest_NQR_line_MHz": 15.5}, "As1": {"Vzz_1e21_V_per_m2": 2.44, "asymmetry": 0.48, "Vzz_axis": "along c", "isotope": "75As", "quadrupole_coupling_size_MHz": 18.3, "highest_NQR_line_MHz": 9.51}, "As2": {"Vzz_1e21_V_per_m2": 2.21, "asymmetry": 0.47, "Vzz_axis": "at 46° to its shortest bond (to La)", "isotope": "75As", "quadrupole_coupling_size_MHz": 16.7, "highest_NQR_line_MHz": 8.63}, "P1": {"Vzz_1e21_V_per_m2": 0.8, "asymmetry": 0.45}, "P2": {"Vzz_1e21_V_per_m2": -0.06, "asymmetry": 0.76}, "P3": {"Vzz_1e21_V_per_m2": 0.88, "asymmetry": 0.47}}}, "structure": {"cell": {"a": 12.138, "b": 12.141, "c": 8.574, "beta": 134.9}, "sites": [["La", "4g", 0, 0.2517, 0], ["La", "4h", 0, 0.2566, 0.5], ["La", "4i", 0.2584, 0, 0.5043], ["La", "4i", 0.2591, 0, 0.014], ["As", "2a", 0, 0, 0], ["As", "4e", 0.25, 0.25, 0], ["P", "2b", 0, 0.5, 0], ["P", "2d", 0, 0.5, 0.5], ["P", "4f", 0.25, 0.25, 0.5]], "relaxed_in": "r²SCAN+rVV10", "starting_structure": "a calculated one from the Alexandria database"}, "ground_state": {"method": "r²SCAN+rVV10", "program": "dft", "energy_above_hull_meV_per_atom": 20, "magnetic_order": "ferromagnetic", "kind_of_order_is_decided_in_this_method": false}, "notes_on_the_results": {"notes": ["By Löwdin's projections, As1's p orbital along the axis of Vzz holds 1.32 electrons, and the two across it 1.32 each on average; As2's p orbital along the axis of Vzz holds 1.32 electrons, and the two across it 1.32 each on average. These counts move charge from anions to cations, so they compare only between sites with like neighbours, and to about 0.03 electron. In our tests an imbalance of under 0.2 electron followed the gradient poorly.", "At La1, La2, La3, La4, P1, P2 and P3, a coarser mesh of k-points may change the gradient by up to a quarter, or by 0.04 × 10²¹ V/m² where it is small.", "The remaining notes are on the crystal's structure and ground state.", "The magnetic order is undecided, since a rougher run with opposed spins, which are slight within the atomic spheres, ended near or below parallel spins and wasn't followed up. DFT often gives a metal weak moments that the real one lacks, so this one's may not be real."]}, "run_times": {"this_property": ["r²SCAN+rVV10 single point with electric field gradients, 2 runs (15 atoms, spin-polarised): 63 s (192 k-points) and 1.8 min (432 k-points) on 16 vCPUs (AMD EPYC).", "r²SCAN+rVV10 single point (15 atoms, 192 k-points, spin-polarised): 85 s on 16 vCPUs (AMD EPYC).", "Together these used 68 vCPU-minutes."]}}